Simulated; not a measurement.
{"formula": "C20H36NiS8", "space_group": "P-1", "property": "electric field gradients and quadrupole couplings", "method": {"name": "r²SCAN+rVV10", "program": "our DFT code", "known_error": "In our tests on 74 crystals, 83 quadrupole couplings of various elements lay typically 10% from the measured ones, and within 25% four times in five, though small ones can be far off."}, "notes": ["The gradients are for atoms at rest. Vzz is the tensor's principal value of largest size. A coupling is the size of eQVzz/h, for the isotope's tabulated quadrupole moment Q (Stone, IAEA, INDC(NDS)-0833, 2021). A site's number counts its element's sites in the structure's order.", "The gradient at Ni is less sure than the known error says. In our repeats of gradients over 0.3 × 10²¹ V/m² that passed our other checks, our DFT code's and VASP's sizes differed by over a quarter at 17 of 48 sites of Ni and 12 of 44 of Ir, against 4% of all others.", "Our tests had no ²H. Where water or a CH₃, NH₃ or NH₄ group turns, a measured coupling is an average, and can be far smaller."], "caution": "Some of these results are doubtful; see the notes after them.", "values": {"sites": {"Ni": {"Vzz_1e21_V_per_m2": -10.5, "asymmetry": 0.63, "isotope": "61Ni", "quadrupole_coupling_size_MHz": 41.0, "highest_NQR_line_MHz": 21.8}, "C1": {"Vzz_1e21_V_per_m2": -1.2, "asymmetry": 0.4}, "C2": {"Vzz_1e21_V_per_m2": -0.63, "asymmetry": 0.84}, "C3": {"Vzz_1e21_V_per_m2": 0.92, "asymmetry": 0.47}, "C4": {"Vzz_1e21_V_per_m2": -1.19, "asymmetry": 0.17}, "C5": {"Vzz_1e21_V_per_m2": 0.43, "asymmetry": 0.38}, "C6": {"Vzz_1e21_V_per_m2": 0.57, "asymmetry": 0.44}, "C7": {"Vzz_1e21_V_per_m2": 2.95, "asymmetry": 0.2}, "C8": {"Vzz_1e21_V_per_m2": 3.06, "asymmetry": 0.15}, "C9": {"Vzz_1e21_V_per_m2": -0.66, "asymmetry": 0.87}, "C10": {"Vzz_1e21_V_per_m2": 0.77, "asymmetry": 0.65}, "H1": {"Vzz_1e21_V_per_m2": 2.7, "asymmetry": 0.02, "isotope": "2H", "quadrupole_coupling_size_MHz": 0.186, "highest_NQR_line_MHz": 0.141}, "H2": {"Vzz_1e21_V_per_m2": 2.69, "asymmetry": 0.03, "isotope": "2H", "quadrupole_coupling_size_MHz": 0.186, "highest_NQR_line_MHz": 0.141}, "H3": {"Vzz_1e21_V_per_m2": 2.8, "asymmetry": 0.02, "isotope": "2H", "quadrupole_coupling_size_MHz": 0.194, "highest_NQR_line_MHz": 0.146}, "H4": {"Vzz_1e21_V_per_m2": 2.72, "asymmetry": 0.03, "isotope": "2H", "quadrupole_coupling_size_MHz": 0.188, "highest_NQR_line_MHz": 0.142}, "H5": {"Vzz_1e21_V_per_m2": 2.8, "asymmetry": 0.03, "isotope": "2H", "quadrupole_coupling_size_MHz": 0.193, "highest_NQR_line_MHz": 0.146}, "H6": {"Vzz_1e21_V_per_m2": 2.73, "asymmetry": 0.03, "isotope": "2H", "quadrupole_coupling_size_MHz": 0.189, "highest_NQR_line_MHz": 0.143}, "H7": {"Vzz_1e21_V_per_m2": 2.76, "asymmetry": 0.03, "isotope": "2H", "quadrupole_coupling_size_MHz": 0.191, "highest_NQR_line_MHz": 0.144}, "H8": {"Vzz_1e21_V_per_m2": 2.67, "asymmetry": 0.03, "isotope": "2H", "quadrupole_coupling_size_MHz": 0.185, "highest_NQR_line_MHz": 0.14}, "H9": {"Vzz_1e21_V_per_m2": 2.69, "asymmetry": 0.03, "isotope": "2H", "quadrupole_coupling_size_MHz": 0.186, "highest_NQR_line_MHz": 0.141}, "H10": {"Vzz_1e21_V_per_m2": 2.72, "asymmetry": 0.04, "isotope": "2H", "quadrupole_coupling_size_MHz": 0.188, "highest_NQR_line_MHz": 0.143}, "H11": {"Vzz_1e21_V_per_m2": 2.7, "asymmetry": 0.03, "isotope": "2H", "quadrupole_coupling_size_MHz": 0.187, "highest_NQR_line_MHz": 0.141}, "H12": {"Vzz_1e21_V_per_m2": 2.79, "asymmetry": 0.02, "isotope": "2H", "quadrupole_coupling_size_MHz": 0.193, "highest_NQR_line_MHz": 0.145}, "H13": {"Vzz_1e21_V_per_m2": 2.79, "asymmetry": 0.03, "isotope": "2H", "quadrupole_coupling_size_MHz": 0.193, "highest_NQR_line_MHz": 0.146}, "H14": {"Vzz_1e21_V_per_m2": 2.75, "asymmetry": 0.03, "isotope": "2H", "quadrupole_coupling_size_MHz": 0.19, "highest_NQR_line_MHz": 0.144}, "H15": {"Vzz_1e21_V_per_m2": 2.85, "asymmetry": 0.02, "isotope": "2H", "quadrupole_coupling_size_MHz": 0.197, "highest_NQR_line_MHz": 0.149}, "H16": {"Vzz_1e21_V_per_m2": 2.72, "asymmetry": 0.03, "isotope": "2H", "quadrupole_coupling_size_MHz": 0.188, "highest_NQR_line_MHz": 0.142}, "H17": {"Vzz_1e21_V_per_m2": 2.67, "asymmetry": 0.04, "isotope": "2H", "quadrupole_coupling_size_MHz": 0.185, "highest_NQR_line_MHz": 0.14}, "H18": {"Vzz_1e21_V_per_m2": 2.73, "asymmetry": 0.03, "isotope": "2H", "quadrupole_coupling_size_MHz": 0.189, "highest_NQR_line_MHz": 0.143}, "S1": {"Vzz_1e21_V_per_m2": -20.9, "asymmetry": 0.83, "Vzz_axis": "at 90° to its shortest bond (to C)", "isotope": "33S", "quadrupole_coupling_size_MHz": 35.0, "highest_NQR_line_MHz": 19.4}, "S2": {"Vzz_1e21_V_per_m2": 15.5, "asymmetry": 0.29, "Vzz_axis": "at 15° to its shortest bond (to C)", "isotope": "33S", "quadrupole_coupling_size_MHz": 26.0, "highest_NQR_line_MHz": 13.2}, "S3": {"Vzz_1e21_V_per_m2": 15.4, "asymmetry": 0.26, "Vzz_axis": "along c", "isotope": "33S", "quadrupole_coupling_size_MHz": 25.8, "highest_NQR_line_MHz": 13.0}, "S4": {"Vzz_1e21_V_per_m2": -20.5, "asymmetry": 0.86, "Vzz_axis": "at 90° to its shortest bond (to C)", "isotope": "33S", "quadrupole_coupling_size_MHz": 34.5, "highest_NQR_line_MHz": 19.2}}}, "structure": {"cell": {"a": 5.493, "b": 8.552, "c": 14.576, "alpha": 101.31, "beta": 91.88, "gamma": 98.75}, "sites": [["Ni", "1a", 0, 0, 0], ["C", "2i", 0.0413, 0.0129, 0.7937], ["C", "2i", 0.0917, 0.5309, 0.8692], ["C", "2i", 0.1204, 0.5697, 0.1967], ["C", "2i", 0.2534, 0.1167, 0.8371], ["C", "2i", 0.2484, 0.6448, 0.4391], ["C", "2i", 0.2795, 0.6212, 0.8158], ["C", "2i", 0.2973, 0.168, 0.3458], ["C", "2i", 0.3106, 0.6619, 0.1452], ["C", "2i", 0.3616, 0.6775, 0.5389], ["C", "2i", 0.3952, 0.2046, 0.4477], ["H", "2i", 0.0201, 0.617, 0.9234], ["H", "2i", 0.0466, 0.6544, 0.2509], ["H", "2i", 0.0808, 0.5545, 0.4286], ["H", "2i", 0.1796, 0.4514, 0.9056], ["H", "2i", 0.1962, 0.7063, 0.7826], ["H", "2i", 0.2091, 0.4897, 0.2324], ["H", "2i", 0.2004, 0.7549, 0.4209], ["H", "2i", 0.2264, 0.7386, 0.1059], ["H", "2i", 0.2329, 0.7277, 0.5879], ["H", "2i", 0.2557, 0.2767, 0.3239], ["H", "2i", 0.26, 0.2548, 0.4937], ["H", "2i", 0.3507, 0.5369, 0.7607], ["H", "2i", 0.3781, 0.6008, 0.3887], ["H", "2i", 0.393, 0.5645, 0.5583], ["H", "2i", 0.435, 0.6903, 0.8621], ["H", "2i", 0.4037, 0.5796, 0.0966], ["H", "2i", 0.4332, 0.1183, 0.3003], ["H", "2i", 0.4252, 0.0924, 0.4686], ["S", "2i", 0.0179, 0.019, 0.3274], ["S", "2i", 0.1569, 0.0797, 0.1385], ["S", "2i", 0.3026, 0.146, 0.9559], ["S", "2i", 0.4603, 0.2096, 0.7689]], "relaxed_in": "r²SCAN+rVV10", "starting_structure": "a measured one from the Crystallography Open Database"}, "ground_state": {"method": "r²SCAN+rVV10", "program": "our DFT code", "energy_above_hull_meV_per_atom": 78, "magnetic_order": "none"}, "notes_on_the_results": {"notes": ["By Löwdin's projections, S1's p orbital along the axis of Vzz holds 1.76 electrons, and the two across it 1.16 each on average; S2's p orbital along the axis of Vzz holds 1.08 electrons, and the two across it 1.60 each on average; S4's p orbital along the axis of Vzz holds 1.75 electrons, and the two across it 1.16 each on average. These counts move charge from anions to cations, so they compare only between sites with like neighbours, and to about 0.03 electron. In our tests such counts followed large changes of a gradient, but not always those of about 10%.", "Where the asymmetry is near 1, Vzz's sign and axis say little.", "The remaining notes are on the crystal's structure and ground state.", "Its volume ends 5% smaller than in the measured structure from which it began. The calculation leaves out thermal and zero-point expansion.", "In our tests on crystals of molecules, so narrow a gap in r²SCAN+rVV10 was typically 40 to 50% narrower than HSE06's."]}, "run_times": {"this_property": ["Our DFT code, r²SCAN+rVV10 single point with electric field gradients (65 atoms, 80 k-points): 35 s on 16 vCPUs (AMD EPYC).", "Our DFT code, r²SCAN+rVV10 single point (65 atoms, 80 k-points): 52 s on 16 vCPUs (AMD EPYC).", "Together these used 23 vCPU-minutes."]}}